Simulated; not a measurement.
{"formula": "W2CoRh", "space_group": "P4/mmm", "property": "altermagnetism and spin splitting", "method": {"name": "r²SCAN", "program": "dft", "known_error": "Its classing of a given order agreed with a second analysis for all 137 antiferromagnets in our tests, so it is as sure as the calculated order and structure."}, "notes": ["In the calculated order, spins are opposed in all of the Co–Co pairs at 2.72 Å and in none at 3.84 Å. The real crystal's pattern can be another.", "The values leave out spin–orbit coupling.", "The remaining notes are on the crystal's structure and ground state.", "r²SCAN puts the magnetic metals Cr, Fe and Co too low in energy beside many of their compounds, so one that has been made can seem unstable, most of all where that element is among its competing phases.", "r²SCAN can give a metal moments that are too large, or that the real one lacks, and can choose the wrong order."], "values": {"is_altermagnet": false, "largest_spin_moment_within_a_sphere_μB": 1.45}, "structure": {"cell": {"a": 2.718, "c": 7.55}, "sites": [["W", "2g", 0, 0, 0.2388], ["Co", "1c", 0.5, 0.5, 0], ["Rh", "1d", 0.5, 0.5, 0.5]], "relaxed_in": "r²SCAN", "starting_structure": "a calculated one from the Alexandria database"}, "ground_state": {"method": "r²SCAN", "program": "dft", "energy_above_hull_meV_per_atom": 95, "magnetic_order": "antiferromagnetic"}, "notes_on_the_results": {"notes": ["It isn't an altermagnet, since a translation takes one spin's atoms to the other's, which makes the two spins' bands the same at every k-point. None of the orders that were searched is one."]}}